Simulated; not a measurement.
{"formula": "ScMg2Ag", "space_group": "F-43m", "property": "surface energy and work function", "of": {"face": "(1 1 1)", "terminations": ["Sc, with Ag at 0.99 Å beneath it as cut", "Mg, with Mg at 0.99 Å and Ag at 1.98 Å beneath it as cut"]}, "method": {"name": "r²SCAN on a slab", "program": "dft", "known_error": "In our r²SCAN tests, work functions were 0.2 eV too low on average and up to 0.7 (37 faces of 16 crystals), and five elements' mean surface energies within 21% of measurement; compounds' are untested."}, "notes": ["The surface stress is rough: in our test on one face of a metal, it went from 0.8 to 1.9 N/m with the mesh and the thickness.", "The cut breaks 29.6 Sc–Mg (2.96 to 3.42 Å), 19.7 Mg–Ag (2.96 to 3.42 Å), 4.9 Mg–Mg (2.96 Å) and 4.9 Sc–Ag (2.96 Å) bonds per nm², for the two new faces together.", "The slab's two sides differ, so its energy and stress are their means, and any pair of numbers is in the order of the terminations.", "The slab is bare and stoichiometric. A learned potential (PET-OMat) chose its cut and starting positions, from which r²SCAN relaxed it, with its middle held. A reconstruction may have been missed, and no other thickness was tried."], "structure": {"cell": {"a": 6.847}, "sites": [["Sc", "4a", 0, 0, 0], ["Mg", "4b", 0.5, 0.5, 0.5], ["Mg", "4c", 0.25, 0.25, 0.25], ["Ag", "4d", 0.75, 0.75, 0.75]], "relaxed_in": "r²SCAN", "starting_structure": "a calculated one from the Open Quantum Materials Database", "slab": {"atoms": 16, "thickness_A": 15.8, "surface_cell": {"a": 4.84, "b": 4.84, "gamma": 120.0}}}, "values": {"mean_surface_energy_J_per_m2": 1.25, "work_function_eV": [2.88, 2.93], "mean_tensile_surface_stress_averaged_over_directions_N_per_m": 1.2, "outer_atoms_move_out_from_slab_middle_A": [{"Sc": -0.08}, {"Mg": -0.06}]}, "ground_state": {"method": "r²SCAN", "program": "dft", "energy_above_hull_meV_per_atom": 8, "magnetic_order": "none"}, "notes_on_the_results": {"notes": ["Another cut of this face gives 1.21 J/m², as the mean of its two sides."]}, "run_times": {"this_property": ["The learned potential PET-OMat, first guess at the structure, which DFT may not use (4 atoms): 8 s on 4 vCPUs (AMD EPYC).", "The learned potential PET-OMat, screening and relaxations of candidate slabs, 3 runs (at most 112 atoms): from 54 s (1 face) to 2.0 min (8 faces) on 16 vCPUs, summing to 4.1 min.", "r²SCAN relaxation in a fixed cell (24 atoms, 48 k-points, cell with vacuum, 4 steps): 3.2 min on 4 vCPUs (Intel Xeon Platinum 8488C).", "r²SCAN single point, 3 runs: from 40 s (4 atoms, 2,592 k-points) to 1.8 min (24 atoms, 96 k-points, cell with vacuum) on 4 vCPUs, summing to 3.6 min.", "r²SCAN relaxation in a fixed cell, 5 runs (cell with vacuum): from 21 s (16 atoms, 64 k-points, 4 steps) to 87 s (40 atoms, 32 k-points, 4 steps) on 16 vCPUs, summing to 4.8 min.", "r²SCAN single point, 7 runs: from 20 s (20 atoms, 144 k-points, cell with vacuum) to 3.0 min (40 atoms, 64 k-points, cell with vacuum) on 16 vCPUs, summing to 9.3 min.", "r²SCAN single point, 2 runs (4 atoms): 69 s (2,448 k-points) and 76 s (2,736 k-points) on 4 vCPUs (Intel Xeon).", "Together these used 5.5 vCPU-hours.", "These runs were for 6 cuts of its faces together."]}}